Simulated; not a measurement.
{"formula": "C6H4N2S3", "space_group": "Cc", "property": "Bader charges", "method": {"name": "r²SCAN+rVV10, with Bader's analysis of the density", "program": "our DFT code", "known_error": "In our tests on over 100 crystals, our DFT code's and VASP's mean charges of an element differed by 0.01 e in the median, and by about 0.3 e at most, in perchlorates, where our DFT code's match a calculation with all the electrons."}, "notes": ["Sites are numbered by element in the order of the structure's list, and are given only where an element's atoms differ by 0.05 e or more.", "A Bader charge is not an oxidation state: in a salt it's usually smaller, and in an alloy it also counts how the atoms share the space.", "Our own script averages the atoms' charges, and gives any maximum of the density on a bond between two like atoms of a non-metal or metalloid to those atoms.", "The remaining notes are on the crystal's structure and ground state.", "In a crystal of molecules, the gap in r²SCAN+rVV10 was typically 35 to 45% narrower than by G₀W₀ in our tests."], "values": {"mean_charges_e": {"C": 0.19, "H": 0.13, "N": -1.26, "S": 0.29}, "charges_of_unlike_sites_e": {"C1": 0.34, "C2": 0.48, "C3": 0.36, "C4": -0.28, "C5": 0.5, "C6": -0.28, "H1": 0.17, "H2": 0.1, "H3": 0.1, "H4": 0.16, "S1": 0.26, "S2": 0.28, "S3": 0.32}, "mean_basin_volumes_Å3": {"C": 10.2, "H": 5.8, "N": 15.9, "S": 24.2}}, "structure": {"cell": {"a": 5.164, "b": 13.592, "c": 10.793, "beta": 93.84}, "sites": [["C", "4a", 0, 0.0081, 0], ["C", "4a", 0.0406, 0.2687, 0.692], ["C", "4a", 0.0914, 0.1544, 0.8353], ["C", "4a", 0.1588, 0.4053, 0.0738], ["C", "4a", 0.2209, 0.4876, 0.1427], ["C", "4a", 0.3256, 0.2103, 0.2537], ["H", "4a", 0.0159, 0.3502, 0.0926], ["H", "4a", 0.0965, 0.3074, 0.6105], ["H", "4a", 0.126, 0.4909, 0.725], ["H", "4a", 0.1753, 0.1569, 0.2294], ["N", "4a", 0.1902, 0.1921, 0.7378], ["N", "4a", 0.4143, 0.4552, 0.6017], ["S", "4a", 0.2513, 0.0585, 0.9184], ["S", "4a", 0.3097, 0.7113, 0.8775], ["S", "4a", 0.3481, 0.4, 0.951]], "relaxed_in": "r²SCAN+rVV10", "starting_structure": "a measured one from the Crystallography Open Database"}, "ground_state": {"method": "r²SCAN+rVV10", "program": "our DFT code", "energy_above_hull_meV_per_atom": 288, "magnetic_order": "none"}, "run_times": {"this_property": ["Our DFT code, r²SCAN+rVV10 single point with Bader charges (30 atoms, 108 k-points): 17 s on 16 vCPUs (AMD EPYC)."]}}